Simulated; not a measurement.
{"material": "amorphous SiO₂/largely crystalline HfO₂ with an oxide layer of 75% B and 25% Ba", "family": "dipole layers between amorphous silica and largely crystalline hafnia", "design": {"dopant": "B", "codopant": "Ba", "share": 25}, "added_cations_1e14_per_cm2": {"B": 5.44, "Ba": 1.81}, "method": "Learned potentials made this structure. NEP89 quenched the two films, and PET-MAD relaxed them, and then, with every mass set to 25 u, melted the middle of the stack at 5000 K, held it at 3200 K for 4.5 ps, cooled it to 1400 K in 9 ps and then to 100 K, and relaxed it. r²SCAN at 500 eV (PAW, Γ point, dipole correction) then relaxed it for up to 12 steps, towards 0.12 eV/Å. Atoms tagged 0 stayed where the potentials put them, and those tagged 2 moved as one body. The undoped stacks' and crystalline oxides' values were calculated beforehand in the DFT code, with the same PAW files. A threshold shift is the vacuum step of a blank, which is the same stack with a layer of HfO₂, less this stack's.", "check_against_measurements": "This method missed its check: for six elements, differences between mean shifts were 0.32 V off, where 0.25 was allowed and predicting no change gives 0.44. That supports a large change's direction, and not its size. The other quantities are unchecked. No measured shift was compared for B. No measured shift was compared for Ba.", "limits": "There is no silicon channel, gate metal or fixed charge, and the layer was put at the interface by hand. The potentials have no explicit long-range electrostatics. PET-MAD's energies favour large dipoles more than r²SCAN's do, so it probably exaggerates differences between layers. The slab's free faces can set its gap. The melt's height is fixed by an assumed volume for each oxide, which the added thickness mostly repeats.", "note": "This is one small glass. Its step scatters from glass to glass by 0.6 to 1.2 V, depending on the layer, so only the mean of many is a prediction. A state's shares are as the DFT code divides it among the atoms, and another division would give other shares.", "zero_of_the_shifts": "The blank only adds HfO₂ to HfO₂, which should shift nothing, yet its vacuum step lies 0.26 ± 0.05 V from that of the stack with no layer, for an unknown cause. So the zero of these shifts is unsure by about that much, and those from the blank were mostly more negative than the measured ones.", "threshold_shift_of_all_cells_V": {"mean": -0.662, "standard_error": 0.083, "cells": 128, "mean_from_the_stack_with_no_layer": -0.397}, "r2SCAN": {"vacuum_step_hafnia_less_silica_eV": -2.553, "slab_gap_eV": 3.676, "highest_filled_state_shares": {"Si": 0.0, "O": 0.92, "Hf": 0.07, "B": 0.0, "Ba": 0.01}, "lowest_empty_state_shares": {"Si": 0.0, "O": 0.4, "Hf": 0.59, "B": 0.01, "Ba": 0.0}, "threshold_shift_V": 0.151, "largest_force_left_eV_per_angstrom": 0.157, "dopants": {"B": {"effective_coordination_number": 2.92, "oxygen_bond_angstrom": 1.368, "share_of_its_oxygens_on_Si": 0.31, "share_of_its_oxygens_on_Hf": 0.5}, "Ba": {"effective_coordination_number": 5.49, "oxygen_bond_angstrom": 2.72, "share_of_its_oxygens_on_Si": 0.44, "share_of_its_oxygens_on_Hf": 0.56}}, "Si_O_Si_bridges": 44, "oxygens_on_one_Si": 8, "O_O_bonds": 0}, "structure_from_the_learned_potentials": {"cell_angstrom": [10.5, 10.5, 29.0], "elements": "Si O O O O O Si Si Si O O Si O O O O Si O Si O O Si Si O O O Si O O Si O O Si Si O Si O Si O O Si Si Si O O O O O Si O O O O O O O O O Si O O O Si O Si O Si O O O Si O Hf Hf Hf O O O O O O O O O O O O Hf Hf Hf O O Hf Hf Hf O Hf Hf O Hf Hf O O O O O Hf O O O Hf Hf O Hf O O O Hf O Hf O O O O O O O O Hf O O O O O O Hf Hf Hf O Hf O O O O B O B B B O O O O O B B O O O Ba O O Ba", "tags": "1110001011101001010110000001010001111000110010010101001010110110100101012222112221122111111211222121212111221111211122122111122222122121222111221111111111111111111", "positions_angstrom": [[9.862, 6.238, 10.843], [8.954, 5.31, 9.896], [4.854, 10.086, 10.097], [1.648, 9.165, 5.659], [3.771, 7.743, 5.281], [7.476, 1.032, 5.922], [3.524, 2.477, 12.189], [8.667, 5.42, 8.335], [5.277, 9.163, 16.039], [2.184, 2.348, 11.216], [5.09, 4.704, 10.74], [5.131, 8.196, 6.068], [0.304, 0.767, 12.466], [7.151, 5.95, 8.215], [3.136, 3.356, 7.224], [6.751, 8.415, 12.437], [9.757, 3.975, 6.313], [5.193, 8.602, 14.513], [4.71, 3.02, 7.196], [4.853, 2.197, 11.317], [1.854, 4.397, 9.387], [0.182, 9.459, 6.275], [2.316, 7.725, 5.977], [6.136, 0.165, 7.944], [9.752, 8.157, 5.938], [8.655, 4.036, 7.501], [6.038, 0.501, 6.384], [2.358, 10.116, 10.986], [9.465, 2.635, 5.508], [1.531, 5.423, 10.613], [4.958, 1.707, 6.258], [1.26, 6.576, 5.558], [10.224, 6.617, 6.123], [3.688, 9.213, 10.771], [3.772, 3.922, 12.913], [5.567, 3.215, 10.252], [0.805, 9.575, 17.678], [5.891, 5.716, 7.226], [1.317, 1.88, 8.526], [0.708, 3.971, 7.03], [6.338, 10.233, 9.48], [4.236, 5.242, 12.019], [0.189, 0.71, 8.685], [9.818, 6.382, 7.694], [8.939, 7.399, 11.438], [0.458, 9.828, 7.851], [9.933, 0.17, 5.559], [7.104, 0.92, 10.214], [9.016, 1.282, 6.275], [0.274, 5.121, 11.701], [6.062, 6.858, 6.052], [10.353, 0.338, 10.185], [9.345, 1.273, 7.896], [4.539, 5.926, 8.118], [3.531, 7.856, 9.883], [2.402, 7.455, 7.587], [8.812, 9.988, 11.888], [9.585, 5.311, 5.384], [1.809, 0.86, 11.889], [2.839, 5.804, 11.452], [4.741, 8.423, 7.639], [4.108, 8.721, 12.234], [7.97, 8.708, 11.378], [5.104, 2.772, 8.741], [5.294, 7.996, 13.03], [5.697, 9.625, 5.562], [1.774, 3.389, 8.095], [0.725, 6.755, 10.067], [5.662, 4.224, 6.626], [5.02, 6.373, 12.88], [3.788, 7.325, 8.394], [7.254, 8.927, 9.906], [4.424, 4.469, 23.279], [7.924, 9.721, 23.297], [6.174, 1.804, 22.182], [7.924, 0.689, 21.905], [2.698, 1.598, 16.06], [9.914, 1.049, 16.188], [6.176, 8.427, 23.666], [4.425, 3.216, 21.694], [7.928, 8.471, 21.712], [9.832, 9.702, 19.772], [5.782, 4.988, 16.656], [6.172, 5.616, 23.712], [6.171, 0.37, 23.718], [4.396, 7.032, 18.278], [6.328, 2.054, 20.002], [2.748, 5.816, 18.412], [4.399, 8.514, 19.633], [6.365, 6.545, 17.961], [6.3, 7.325, 19.975], [4.424, 0.688, 21.897], [9.758, 5.808, 18.43], [0.811, 3.048, 19.616], [4.424, 9.723, 23.294], [0.924, 0.69, 21.898], [0.924, 4.47, 23.285], [7.932, 3.277, 19.564], [4.426, 8.468, 21.711], [7.792, 4.059, 16.23], [7.923, 4.469, 23.283], [2.833, 2.516, 20.186], [2.674, 0.373, 23.715], [7.549, 2.462, 17.685], [7.987, 10.281, 18.166], [8.702, 8.267, 14.818], [2.676, 7.059, 22.192], [9.671, 3.177, 23.658], [1.167, 1.551, 18.372], [7.772, 5.985, 15.315], [6.251, 0.902, 18.142], [0.938, 8.481, 19.505], [9.677, 8.429, 23.668], [8.049, 8.734, 19.544], [9.695, 4.404, 19.861], [1.0, 6.95, 18.134], [7.925, 5.944, 21.899], [9.673, 1.807, 22.186], [2.644, 7.203, 20.114], [9.676, 7.06, 22.193], [2.676, 5.618, 23.712], [5.873, 9.828, 19.384], [9.52, 1.917, 19.827], [9.748, 7.225, 20.109], [2.776, 9.719, 19.398], [2.675, 3.177, 23.65], [0.92, 3.217, 21.7], [9.675, 0.372, 23.719], [2.674, 1.806, 22.181], [7.924, 3.217, 21.697], [3.944, 4.542, 19.608], [9.674, 5.617, 23.712], [0.926, 5.942, 21.898], [4.256, 1.501, 17.777], [0.924, 8.468, 21.711], [9.887, 0.533, 18.033], [0.924, 9.724, 23.293], [6.175, 7.06, 22.191], [6.173, 3.175, 23.652], [2.516, 0.134, 17.541], [7.586, 4.971, 18.543], [3.818, 9.325, 16.752], [4.426, 5.942, 21.894], [2.674, 8.43, 23.665], [7.788, 1.991, 10.702], [6.214, 8.087, 16.771], [3.796, 3.477, 20.362], [8.236, 7.146, 15.079], [9.692, 0.608, 11.439], [2.969, 1.209, 13.094], [8.927, 1.85, 11.407], [9.607, 4.615, 16.797], [8.288, 2.979, 14.798], [6.016, 0.115, 16.193], [4.556, 4.412, 16.433], [3.846, 2.094, 16.565], [4.609, 3.091, 16.013], [8.315, 7.365, 18.087], [3.383, 5.032, 16.673], [8.163, 0.329, 14.469], [1.272, 4.467, 18.416], [7.17, 3.206, 10.503], [0.508, 2.963, 15.009]]}, "structure_after_r2SCAN": {"cell_angstrom": [10.5, 10.5, 29.0], "elements": "Si O O O O O Si Si Si O O Si O O O O Si O Si O O Si Si O O O Si O O Si O O Si Si O Si O Si O O Si Si Si O O O O O Si O O O O O O O O O Si O O O Si O Si O Si O O O Si O Hf Hf Hf O O O O O O O O O O O O Hf Hf Hf O O Hf Hf Hf O Hf Hf O Hf Hf O O O O O Hf O O O Hf Hf O Hf O O O Hf O Hf O O O O O O O O Hf O O O O O O Hf Hf Hf O Hf O O O O B O B B B O O O O O B B O O O Ba O O Ba", "tags": "1110001011101001010110000001010001111000110010010101001010110110100101012222112221122111111211222121212111221111211122122111122222122121222111221111111111111111111", "positions_angstrom": [[9.938, 6.155, 10.804], [8.981, 5.257, 9.882], [4.94, 9.952, 10.159], [1.648, 9.165, 5.659], [3.771, 7.743, 5.281], [7.476, 1.032, 5.922], [3.564, 2.318, 12.138], [8.667, 5.42, 8.335], [5.923, 8.153, 16.15], [2.255, 2.146, 11.137], [5.092, 4.564, 10.703], [5.131, 8.196, 6.068], [0.368, 0.591, 12.498], [7.151, 5.95, 8.215], [3.136, 3.356, 7.224], [6.894, 8.254, 12.403], [9.757, 3.975, 6.313], [5.512, 8.018, 14.591], [4.71, 3.02, 7.196], [4.908, 2.046, 11.294], [1.925, 4.341, 9.41], [0.182, 9.459, 6.275], [2.316, 7.725, 5.977], [6.136, 0.165, 7.944], [9.752, 8.157, 5.938], [8.655, 4.036, 7.501], [6.038, 0.501, 6.384], [2.451, 9.902, 11.09], [9.465, 2.635, 5.508], [1.596, 5.36, 10.628], [4.958, 1.707, 6.258], [1.26, 6.576, 5.558], [10.224, 6.617, 6.123], [3.811, 9.056, 10.865], [3.802, 3.753, 12.877], [5.612, 3.095, 10.244], [1.567, 8.44, 17.786], [5.891, 5.716, 7.226], [1.317, 1.88, 8.526], [0.708, 3.971, 7.03], [6.379, 10.163, 9.458], [4.276, 5.074, 11.995], [0.189, 0.71, 8.685], [9.818, 6.382, 7.694], [9.049, 7.346, 11.376], [0.458, 9.828, 7.851], [9.933, 0.17, 5.559], [7.165, 0.823, 10.207], [9.016, 1.282, 6.275], [0.321, 5.04, 11.662], [6.062, 6.858, 6.052], [10.478, 0.308, 10.206], [9.345, 1.273, 7.896], [4.539, 5.926, 8.118], [3.599, 7.749, 9.926], [2.402, 7.455, 7.587], [8.877, 9.879, 11.827], [9.585, 5.311, 5.384], [1.842, 0.7, 11.846], [2.888, 5.714, 11.506], [4.741, 8.423, 7.639], [4.287, 8.552, 12.325], [8.043, 8.61, 11.28], [5.104, 2.772, 8.741], [5.483, 7.726, 13.016], [5.697, 9.625, 5.562], [1.774, 3.389, 8.095], [0.808, 6.683, 10.045], [5.662, 4.224, 6.626], [5.175, 6.135, 12.81], [3.788, 7.325, 8.394], [7.318, 8.843, 9.826], [5.166, 3.261, 23.336], [8.666, 8.513, 23.354], [6.916, 0.596, 22.239], [8.666, -0.519, 21.962], [3.512, 0.251, 16.09], [10.55, -0.2, 16.271], [6.918, 7.219, 23.723], [5.167, 2.008, 21.751], [8.67, 7.262, 21.769], [10.564, 8.498, 19.844], [6.487, 3.717, 16.743], [6.914, 4.408, 23.769], [6.913, -0.838, 23.775], [5.189, 5.802, 18.286], [7.049, 0.919, 20.097], [3.513, 4.63, 18.459], [5.136, 7.31, 19.646], [7.143, 5.406, 17.834], [7.038, 6.17, 19.988], [5.166, -0.52, 21.954], [10.512, 4.646, 18.501], [1.53, 1.89, 19.684], [5.166, 8.515, 23.351], [1.666, -0.518, 21.955], [1.666, 3.262, 23.341], [8.668, 2.152, 19.649], [5.168, 7.26, 21.768], [8.509, 2.858, 16.365], [8.665, 3.26, 23.34], [3.561, 1.29, 20.24], [3.416, -0.835, 23.772], [8.302, 1.296, 17.801], [8.683, 9.131, 18.311], [9.182, 7.103, 14.726], [3.418, 5.85, 22.248], [10.413, 1.969, 23.714], [1.841, 0.479, 18.335], [8.428, 4.949, 15.796], [6.962, -0.233, 18.305], [1.679, 7.301, 19.572], [10.419, 7.221, 23.725], [8.756, 7.546, 19.623], [10.425, 3.23, 19.94], [1.751, 5.795, 18.178], [8.667, 4.736, 21.956], [10.415, 0.599, 22.243], [3.412, 5.995, 20.155], [10.418, 5.852, 22.249], [3.418, 4.409, 23.769], [6.568, 8.674, 19.496], [10.255, 0.747, 19.91], [10.487, 6.016, 20.171], [3.475, 8.551, 19.59], [3.417, 1.969, 23.707], [1.662, 2.009, 21.757], [10.417, -0.836, 23.776], [3.416, 0.598, 22.238], [8.666, 2.009, 21.754], [4.647, 3.338, 19.684], [10.416, 4.409, 23.769], [1.668, 4.733, 21.955], [4.986, 0.432, 17.889], [1.667, 7.259, 21.767], [10.585, -0.656, 18.119], [1.666, 8.516, 23.35], [6.917, 5.851, 22.248], [6.915, 1.967, 23.708], [3.249, -0.972, 17.757], [8.314, 3.847, 18.63], [4.614, 8.175, 17.137], [5.168, 4.734, 21.95], [3.416, 7.221, 23.721], [7.845, 1.892, 10.715], [6.879, 6.943, 16.597], [4.523, 2.258, 20.422], [8.78, 6.07, 15.272], [9.746, 0.526, 11.444], [2.978, 1.1, 13.096], [8.994, 1.756, 11.398], [10.342, 3.387, 16.92], [8.988, 1.865, 14.89], [6.718, -0.945, 16.367], [5.27, 3.145, 16.479], [4.614, 0.853, 16.592], [5.322, 1.854, 15.975], [9.064, 6.257, 18.125], [4.091, 3.746, 16.746], [8.766, -0.72, 14.537], [1.984, 3.35, 18.542], [7.21, 3.102, 10.522], [1.283, 1.775, 15.273]]}, "run_times": ["melt and quench of 2 cells with the learned potential PET-MAD, 64 runs (163 atoms): 2,264 to 5,945 s each on 4 vCPUs (AMD EPYC, Intel Xeon).", "r²SCAN relaxation, 128 runs (163 atoms): 100 to 1,123 s each on 16 vCPUs (AMD EPYC, Intel Xeon).", "HSE06 single point, 4 runs (163 atoms): 363 to 443 s each on 16 vCPUs (AMD EPYC)."]}